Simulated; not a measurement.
{"formula": "TiS2", "space_group": "P-3m1", "property": "relaxed structure and ground state", "method": {"name": "r²SCAN+D3", "program": "dft", "in_general": "The crystal is relaxed with density functional theory in a plane-wave PAW code, using r²SCAN+D3, with spin. That is r²SCAN, a meta-GGA functional, with the D3(BJ) correction for dispersion forces. DFT starts from a learned potential's guess (PET-MAD or PET-OMat) where that lies near the starting structure, and from the starting structure too where the guess goes far. A few collinear magnetic orders are tried wherever a moment survives, and the relaxation keeps the starting symmetry unless such an order lowers it. All this is at 0 K, for perfectly ordered crystals, without zero-point energy, spin–orbit coupling or a Hubbard U. D3 adds an attraction between pairs of atoms, whose strength goes by their elements and their numbers of neighbours. It is used with Becke–Johnson damping and without its three-body term. D4 has one, but its pair terms differ too, since they depend on charges and have other fitted numbers. In the binding between layers, chains or molecules, that difference outweighed the triples in about half of 38 crystals that we compared. For some elements the pairs' strength can change abruptly with the number of neighbours, which put steps of up to 75 meV per atom in the energies of their measured crystals as we scaled the cells. Such steps turned up with Cr, Mn, Fe, Co, Ni, Ge, Mo, Tc, Ru, Pd, In, Sn, W, Re, Tl and Pb, though seldom with some of them."}, "structure": {"cell": {"a": 3.404, "c": 5.698}, "sites": [["Ti", "1a", 0, 0, 0], ["S", "2d", "1/3", "2/3", 0.2464]], "relaxed_in": "r²SCAN+D3", "starting_structure": "a measured one from the Crystallography Open Database", "before_relaxation": {"space_group": "P-3m1", "cell": {"a": 3.412, "c": 5.695}, "sites": [["Ti", "1a", 0, 0, 0], ["S", "2d", "1/3", "2/3", 0.25]]}}, "values": {"volume_Å3_per_atom": 19.06, "density_g_per_cm3": 3.25, "formation_energy_eV_per_atom": -1.504, "band_gap_eV": 0.12, "least_direct_gap_eV": 0.61, "magnetic_order": "none"}, "measured": ["Measured at an unlisted temperature: a = 3.412 Å and c = 5.695 Å (Ehrlich, Zeitschrift für anorganische und allgemeine Chemie 260, 1, 1949; COD 1537865). The relaxed volume is 0.4% smaller. In the measured cell, the relaxed fractional coordinates put every atom within 0.03 Å of its measured place."], "notes_on_the_results": {"notes": ["Relaxed TiS₂: space group P-3m1, 3 atoms in the primitive cell, 19.06 Å³ per atom, 3.25 g/cm³", "Neighbours: Ti has 6 S at 2.42 Å [TiS₆ octahedron]. S has 3 Ti at 2.42 Å. The shortest Ti–Ti distance is 3.40 Å.", "The strongest bonds, judged by their lengths, form layers, and the shortest contact between those is S–S at 3.49 Å.", "Formation energy: −1.504 eV per atom, from ω-Ti (space group P6/mmm; r²SCAN+D3 puts this form 22 meV per atom lower than hcp Ti) and orthorhombic S₈ (space group Fddd).", "Magnetism: no moments. No lower state came from starting with parallel or opposed spins.", "Band gap (r²SCAN+D3): 0.12 eV, indirect, from Γ to L. The least direct gap is 0.61 eV, at Γ."]}, "run_times": {"this_calculation": ["r²SCAN+D3 single point, 6 runs: from 2 s (3 atoms, 288 k-points, light settings) to 4 s (6 atoms, 144 k-points, spin-polarised, light settings) on 4 vCPUs (AMD EPYC), summing to 18 s.", "r²SCAN+D3 relaxation, 3 runs (3 atoms): from 3 s (375 k-points, 2 steps) to 5 s (375 k-points, 7 steps) on 4 vCPUs (AMD EPYC), summing to 12 s.", "r²SCAN+D3 single point with band energies, 3 runs (3 atoms, 450 k-points): from 4 s (bands at 232 k-points) to 5 s (bands at 20 k-points) on 4 vCPUs (AMD EPYC), summing to 13 s.", "s-dftd3, D3 dispersion energies at several volumes (3 atoms): 1 s on 4 vCPUs (Intel Xeon).", "Together these used 2.9 vCPU-minutes."]}}